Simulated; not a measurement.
{"material": "amorphous SiO₂/largely crystalline HfO₂ with an oxide layer of 50% Dy and 50% Ra, at 3.6×10¹⁴ cations/cm²", "family": "thinner and thicker dipole layers between amorphous silica and largely crystalline hafnia", "design": {"dopant": "Ra", "codopant": "Dy", "share": 50, "cations": 4}, "added_cations_1e14_per_cm2": {"Dy": 1.81, "Ra": 1.81}, "method": "Learned potentials made this structure. NEP89 quenched the two films, and PET-MAD relaxed them, and then, with every mass set to 25 u, melted the middle of the stack at 5000 K, held it at 3200 K for 4.5 ps, cooled it to 1400 K in 9 ps and then to 100 K, and relaxed it. r²SCAN in our DFT code at 500 eV (PAW, Γ point, dipole correction) then relaxed it for up to 12 steps, towards 0.12 eV/Å. Atoms tagged 0 stayed where the potentials put them, and those tagged 2 moved as one body. The undoped stacks' and crystalline oxides' values were calculated beforehand in our DFT code, with the same PAW files. A threshold shift is the vacuum step of a blank, which is the same stack with a layer of HfO₂, less this stack's. The learned potential is poor for open 4f shells, so it melted Y in place of Dy, and only the DFT relaxation tells the two apart. There Dy is trivalent, with its 4f electrons held in the core, so their levels are left out of the gap. The blank's layer has as many cations as this one. What HSE06 adds to the blank is taken from a blank with eight. No cell was tested for whether bonds still join the silica to the hafnia.", "check_against_measurements": "At this dose the method failed its check. With La, Al and Y, mean shifts from the blank were 0.165 V off, where predicting no shift gives 0.166, though the three came out in the measured order. From the stack with no layer, which wasn't the check's zero, they were 0.05 V off. The measured values were interpolated or scaled from other doses, and the other elements and quantities are unchecked at this one. Measured with Dy alone, in other stacks: about −0.25 V from a 1 nm cap, of which an unknown share reached the interface (Van Elshocht et al., Journal of Vacuum Science and Technology B 27, 209, 2009). No measured shift was compared for Ra.", "limits": "There is no silicon channel, gate metal or fixed charge, and the layer was put at the interface by hand. The potentials have no explicit long-range electrostatics. PET-MAD's energies favour large dipoles more than r²SCAN's do, so it probably exaggerates differences between layers. The slab's free faces can set its gap. The melt's height is fixed by an assumed volume for each oxide, which the added thickness mostly repeats.", "note": "This is one small glass. Its step scatters from glass to glass by 0.6 to 1.2 V, depending on the layer, so only the mean of many is a prediction. A state's shares are as our DFT code divides it among the atoms, and another division would give other shares.", "caution": "Some of these results are doubtful; see the notes after them.", "zero_of_the_shifts": "The blank only adds HfO₂ to HfO₂, which should shift nothing, yet its vacuum step lies 0.21 ± 0.05 V from that of the stack with no layer, for an unknown cause. So the zero of these shifts is unsure by about that much, and those from the blank were mostly more negative than the measured ones.", "threshold_shift_of_all_cells_V": {"mean": -0.518, "standard_error": 0.079, "cells": 128, "mean_from_the_stack_with_no_layer": -0.305}, "r2SCAN": {"vacuum_step_hafnia_less_silica_eV": -1.206, "slab_gap_eV": 3.851, "highest_filled_state_shares": {"O": 0.94, "Si": 0.0, "Hf": 0.05, "Ra": 0.01, "Dy": 0.0}, "lowest_empty_state_shares": {"O": 0.55, "Si": 0.04, "Hf": 0.12, "Ra": 0.08, "Dy": 0.2}, "threshold_shift_V": -0.637, "largest_force_left_eV_per_angstrom": 0.088, "dopants": {"Dy": {"effective_coordination_number": 4.52, "oxygen_bond_angstrom": 2.195, "share_of_its_oxygens_on_Si": 0.6, "share_of_its_oxygens_on_Hf": 0.5}, "Ra": {"effective_coordination_number": 5.63, "oxygen_bond_angstrom": 2.77, "share_of_its_oxygens_on_Si": 0.4, "share_of_its_oxygens_on_Hf": 0.8}}, "Si_O_Si_bridges": 43, "oxygens_on_one_Si": 10, "O_O_bonds": 0}, "structure_from_the_learned_potentials": {"cell_angstrom": [10.5, 10.5, 28.0], "elements": "O Si O Si O O O Si Si Si Si O O O O O O O Si O O O O O O O O Si Si O O O Si Si Si Si O O O O O Si O Si Si O O Si O O O Si Si Si O O Si O O O O O O O O O O Si Si O O Si O O O Hf Hf O O O O Hf Hf O O Hf O O O Hf Hf O Hf O O O O O O Hf Hf Hf O Hf Hf O O O O O O O O O Hf Hf Hf O O O O Hf Hf O O O Hf O O Hf O Hf Hf O Hf O O O O Hf O O O O O O Ra O Dy O Dy Ra O", "tags": "000111001000100001110011001000101100001100001110000111111100111110111110122111221122221221111121112222111211111111122221222222111121212122122222111111111", "positions_angstrom": [[5.39, 8.342, 5.754], [2.246, 3.444, 5.838], [2.34, 6.485, 7.822], [3.616, 8.841, 10.904], [9.203, 5.141, 10.659], [6.333, 9.598, 12.926], [1.194, 2.421, 5.121], [0.856, 8.887, 6.337], [8.94, 4.078, 9.444], [4.861, 2.137, 6.453], [2.404, 6.354, 6.193], [0.125, 1.775, 7.446], [6.963, 8.069, 15.049], [1.341, 10.381, 5.899], [5.27, 7.155, 8.07], [6.27, 3.005, 6.465], [5.158, 4.375, 8.313], [3.476, 3.77, 9.995], [2.116, 1.156, 11.092], [3.56, 7.943, 12.316], [3.773, 2.955, 5.546], [7.704, 4.504, 8.348], [0.321, 6.764, 12.217], [3.779, 5.168, 12.241], [3.962, 6.274, 5.824], [1.108, 8.76, 7.934], [2.45, 8.15, 10.023], [6.443, 4.4, 7.318], [5.823, 9.786, 6.368], [7.312, 9.922, 5.779], [7.289, 0.291, 10.045], [1.628, 7.661, 5.598], [4.59, 5.628, 15.814], [7.157, 1.774, 10.627], [0.986, 2.712, 8.426], [5.941, 8.342, 8.926], [6.418, 5.698, 6.325], [5.719, 9.681, 7.997], [3.275, 10.447, 11.006], [4.055, 6.461, 14.501], [4.353, 1.982, 8.004], [0.433, 1.247, 5.942], [5.031, 0.62, 5.894], [8.786, 10.09, 6.332], [6.872, 8.126, 13.399], [5.067, 8.551, 10.279], [5.894, 1.116, 14.528], [1.553, 7.498, 8.836], [9.752, 8.802, 6.069], [9.444, 0.815, 5.48], [1.853, 4.984, 5.503], [2.831, 4.056, 11.432], [0.198, 5.78, 10.98], [4.329, 6.6, 12.878], [9.596, 9.472, 10.291], [2.692, 2.492, 12.027], [6.93, 0.545, 13.463], [5.766, 2.491, 10.186], [0.121, 3.906, 9.073], [8.699, 10.322, 7.947], [7.507, 8.284, 9.256], [5.349, 4.26, 15.504], [8.372, 0.329, 14.193], [0.446, 6.637, 9.601], [1.651, 1.78, 9.642], [2.088, 3.343, 7.437], [1.325, 4.611, 11.321], [8.336, 9.717, 9.395], [4.671, 3.099, 9.152], [8.405, 2.689, 10.103], [5.931, 6.931, 12.783], [5.295, 6.881, 6.468], [7.168, 1.624, 12.246], [7.615, 0.655, 22.875], [7.287, 9.405, 21.062], [4.411, 6.096, 18.76], [7.156, 0.646, 17.632], [0.498, 7.656, 19.194], [10.056, 0.66, 22.824], [4.758, 9.411, 20.866], [3.455, 0.484, 18.544], [1.833, 4.168, 17.731], [0.924, 4.155, 21.351], [2.364, 4.154, 22.877], [4.805, 7.66, 22.824], [8.761, 5.905, 22.451], [3.359, 4.31, 19.108], [7.615, 4.155, 22.879], [2.038, 2.405, 21.063], [9.753, 2.364, 18.777], [7.265, 7.734, 17.169], [9.408, 7.546, 16.271], [7.2, 3.978, 17.532], [5.892, 0.714, 19.268], [2.365, 0.654, 22.877], [8.325, 2.337, 17.122], [5.894, 9.453, 17.311], [8.63, 0.611, 19.012], [7.287, 2.406, 21.064], [3.509, 5.904, 22.452], [3.51, 9.403, 22.451], [6.174, 4.156, 21.352], [0.512, 5.574, 17.218], [9.673, 6.053, 18.652], [9.914, 9.373, 18.684], [2.037, 9.405, 21.062], [0.616, 2.496, 17.186], [5.887, 7.571, 19.2], [8.385, 9.708, 16.892], [0.637, 4.049, 19.301], [0.682, 0.742, 19.207], [5.877, 4.148, 19.046], [5.763, 2.221, 17.211], [3.173, 2.648, 17.243], [4.487, 2.446, 18.802], [0.924, 0.655, 21.351], [8.761, 2.406, 22.452], [10.056, 4.16, 22.821], [10.01, 2.412, 20.867], [8.477, 8.152, 13.097], [7.616, 7.655, 22.876], [0.925, 7.655, 21.349], [8.76, 9.405, 22.451], [2.365, 7.654, 22.875], [10.009, 9.414, 20.865], [10.008, 5.914, 20.866], [4.606, 9.308, 18.814], [0.705, 9.731, 17.126], [8.645, 4.109, 18.942], [9.004, 8.962, 15.008], [2.037, 5.904, 21.062], [1.861, 0.843, 17.349], [6.174, 7.655, 21.351], [3.255, 5.442, 16.758], [6.174, 0.654, 21.35], [8.52, 7.82, 18.786], [7.287, 5.904, 21.065], [10.056, 7.66, 22.822], [3.372, 7.761, 18.5], [3.51, 2.404, 22.453], [4.76, 2.411, 20.868], [4.805, 4.159, 22.824], [4.806, 0.657, 22.823], [4.758, 5.914, 20.867], [2.506, 0.921, 15.444], [7.927, 5.781, 17.272], [1.594, 7.592, 15.852], [5.46, 6.479, 16.909], [4.389, 2.204, 15.387], [0.26, 9.335, 14.22], [10.444, 8.845, 12.067], [0.278, 1.591, 14.14], [0.933, 0.502, 11.941]]}, "structure_after_r2SCAN": {"cell_angstrom": [10.5, 10.5, 28.0], "elements": "O Si O Si O O O Si Si Si Si O O O O O O O Si O O O O O O O O Si Si O O O Si Si Si Si O O O O O Si O Si Si O O Si O O O Si Si Si O O Si O O O O O O O O O O Si Si O O Si O O O Hf Hf O O O O Hf Hf O O Hf O O O Hf Hf O Hf O O O O O O Hf Hf Hf O Hf Hf O O O O O O O O O Hf Hf Hf O O O O Hf Hf O O O Hf O O Hf O Hf Hf O Hf O O O O Hf O O O O O O Ra O Dy O Dy Ra O", "tags": "000111001000100001110011001000101100001100001110000111111100111110111110122111221122221221111121112222111211111111122221222222111121212122122222111111111", "positions_angstrom": [[5.39, 8.342, 5.754], [2.246, 3.444, 5.838], [2.34, 6.485, 7.822], [3.593, 8.935, 10.834], [9.17, 5.157, 10.64], [5.994, 9.766, 12.93], [1.194, 2.421, 5.121], [0.856, 8.887, 6.337], [8.94, 4.077, 9.438], [4.861, 2.137, 6.453], [2.404, 6.354, 6.193], [0.125, 1.775, 7.446], [6.576, 8.348, 15.098], [1.341, 10.381, 5.899], [5.27, 7.155, 8.07], [6.27, 3.005, 6.465], [5.158, 4.375, 8.313], [3.438, 3.795, 9.978], [2.062, 1.184, 11.116], [3.408, 8.069, 12.226], [3.773, 2.955, 5.546], [7.704, 4.504, 8.348], [0.131, 6.808, 12.248], [3.693, 5.252, 12.197], [3.962, 6.274, 5.824], [1.108, 8.76, 7.934], [2.514, 8.192, 9.911], [6.443, 4.4, 7.318], [5.823, 9.786, 6.368], [7.312, 9.922, 5.779], [7.239, 0.332, 10.007], [1.628, 7.661, 5.598], [3.967, 5.887, 15.722], [7.114, 1.804, 10.612], [0.986, 2.712, 8.426], [5.941, 8.342, 8.926], [6.418, 5.698, 6.325], [5.719, 9.681, 7.997], [3.263, 10.536, 10.956], [3.537, 6.686, 14.376], [4.353, 1.982, 8.004], [0.433, 1.247, 5.942], [5.031, 0.62, 5.894], [8.786, 10.09, 6.332], [6.576, 8.325, 13.462], [5.069, 8.597, 10.274], [5.29, 1.473, 14.208], [1.553, 7.498, 8.836], [9.752, 8.802, 6.069], [9.444, 0.815, 5.48], [1.853, 4.984, 5.503], [2.771, 4.11, 11.402], [0.13, 5.846, 10.991], [4.1, 6.729, 12.837], [9.54, 9.552, 10.335], [2.606, 2.566, 12.039], [6.5, 0.748, 13.464], [5.734, 2.532, 10.18], [0.121, 3.906, 9.073], [8.699, 10.322, 7.947], [7.506, 8.301, 9.256], [4.802, 4.55, 15.471], [7.793, 0.581, 14.438], [0.431, 6.685, 9.621], [1.626, 1.811, 9.655], [2.088, 3.343, 7.437], [1.278, 4.701, 11.308], [8.306, 9.752, 9.4], [4.638, 3.112, 9.147], [8.396, 2.705, 10.135], [5.702, 7.051, 12.89], [5.295, 6.881, 6.468], [7.111, 1.67, 12.231], [6.812, 1.053, 22.693], [6.483, 9.803, 20.88], [3.623, 6.424, 18.613], [6.392, 1.019, 17.514], [-0.222, 8.088, 19.006], [9.252, 1.058, 22.642], [3.955, 9.809, 20.684], [2.626, 0.841, 18.344], [1.07, 4.513, 17.548], [0.121, 4.553, 21.168], [1.56, 4.552, 22.695], [4.002, 8.057, 22.642], [7.957, 6.303, 22.268], [2.57, 4.664, 18.968], [6.811, 4.553, 22.697], [1.234, 2.803, 20.881], [8.966, 2.771, 18.583], [6.438, 8.112, 17.207], [8.99, 7.993, 16.625], [6.436, 4.395, 17.296], [5.079, 1.088, 19.1], [1.561, 1.052, 22.695], [7.512, 2.708, 16.973], [5.046, 9.837, 17.128], [7.84, 1.034, 18.894], [6.484, 2.804, 20.881], [2.706, 6.302, 22.27], [2.707, 9.801, 22.268], [5.371, 4.554, 21.17], [-0.124, 5.931, 16.947], [8.973, 6.497, 18.327], [9.095, 9.714, 18.492], [1.233, 9.803, 20.88], [-0.174, 2.897, 16.965], [5.088, 7.971, 19.032], [7.546, 9.964, 16.957], [-0.139, 4.435, 19.105], [-0.091, 1.121, 19.011], [5.089, 4.533, 18.808], [4.96, 2.498, 17.024], [2.408, 3.01, 17.033], [3.697, 2.807, 18.602], [0.12, 1.053, 21.169], [7.957, 2.804, 22.27], [9.252, 4.558, 22.639], [9.206, 2.81, 20.684], [8.183, 8.369, 13.222], [6.812, 8.053, 22.694], [0.121, 8.053, 21.167], [7.957, 9.803, 22.269], [1.561, 8.052, 22.693], [9.205, 9.812, 20.683], [9.205, 6.312, 20.683], [3.787, 9.707, 18.644], [-0.335, 10.331, 16.769], [7.89, 4.538, 18.692], [8.608, 9.322, 15.21], [1.234, 6.302, 20.88], [1.043, 1.255, 17.126], [5.371, 8.053, 21.169], [2.597, 5.712, 16.587], [5.37, 1.052, 21.168], [7.702, 8.135, 18.799], [6.484, 6.302, 20.882], [9.252, 8.058, 22.639], [2.606, 8.115, 18.303], [2.706, 2.802, 22.27], [3.956, 2.809, 20.686], [4.001, 4.557, 22.641], [4.002, 1.055, 22.641], [3.955, 6.312, 20.685], [1.873, 1.207, 15.297], [7.223, 6.193, 17.007], [1.195, 8.041, 15.936], [4.74, 6.808, 16.818], [3.725, 2.438, 15.183], [-0.206, 9.618, 14.215], [10.199, 8.894, 12.194], [-0.333, 1.849, 13.785], [0.886, 0.5, 11.936]]}, "notes_on_the_results": {"known_limit": "Where our DFT code holds a lanthanide's 4f shell in the core, it uses pslibrary's PAW files with an added f projector. That projector was set by agreement with VASP, so a repeat in VASP isn't wholly independent. "}, "run_times": ["melt and quench of 2 cells with the learned potential PET-MAD, 64 runs (153 atoms): 2,595 to 5,361 s each on 4 vCPUs (AMD EPYC, Intel Xeon).", "r²SCAN relaxation in our DFT code, 128 runs (153 atoms): 208 to 2,687 s each on 16 vCPUs (AMD EPYC, Intel Xeon).", "HSE06 single point in our DFT code, 4 runs (153 atoms): 413 to 945 s each on 16 vCPUs (AMD EPYC, Intel Xeon)."]}